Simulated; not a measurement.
{"formula": "NaSb3O4Cl2", "space_group": "Amm2", "property": "effective masses", "method": {"name": "r²SCAN without spin–orbit coupling or phonons, as the bare bands' conductivity masses, averaged over each edge's carriers at 300 K", "program": "The DFT code and BoltzTraP2 26.3.1", "known_error": "In our tests against HSE06 with spin–orbit coupling, r²SCAN's mean masses were 8% off for the electrons of 12 semiconductors and 13% off for the holes of nine, which were mostly too light."}, "notes": ["The layers lie in the ab plane.", "A carrier's mass is the harmonic mean over directions.", "The distance to the next band is the least at one k-point, among the states within 0.1 eV of the edge.", "Spin–orbit coupling on its heavy atoms can change the masses markedly.", "Coordinates of k are in the reciprocal axes of the conventional cell.", "The remaining notes are on the crystal's structure and ground state.", "The gap in r²SCAN is typically 20 to 30% too narrow, by our tests."], "structure": {"cell": {"a": 5.329, "b": 5.339, "c": 11.973}, "sites": [["Na", "2a", 0, 0, 0], ["Sb", "2a", 0, 0, 0.2918], ["Sb", "2b", 0.5, 0, 0.4696], ["Sb", "2b", 0.5, 0, 0.7907], ["O", "8f", 0.2591, 0.2399, 0.3761], ["Cl", "2a", 0, 0, 0.6265], ["Cl", "2b", 0.5, 0, 0.1161]], "relaxed_in": "r²SCAN", "starting_structure": "a calculated one, made by putting other elements into a structure from the Materials Project or the Crystallography Open Database and relaxing it with the learned potential PET-OMat"}, "values": {"electron_mass_mₑ": 0.62, "electron_masses_by_direction_mₑ": {"along b": 0.43, "along a": 0.5, "along c": 1.9}, "electron_mass_within_layers_mₑ": 0.46, "electron_density_of_states_mass_mₑ": 0.71, "effective_density_of_conduction_states_at_300_K_per_cm3": 1.5e+19, "conduction_bottom_at": "zone-boundary point k = (0, 0, 1)", "distance_to_the_next_conduction_band_eV": 0.71, "hole_mass_mₑ": 1.2, "hole_masses_by_direction_mₑ": {"along b": 0.72, "along a": 1.3, "along c": 3.1}, "hole_mass_within_layers_mₑ": 0.93, "hole_density_of_states_mass_mₑ": 2.1, "effective_density_of_valence_states_at_300_K_per_cm3": 7.7e+19, "valence_top_at": "near k = (0.5, 0.59, 0)", "distance_to_the_next_valence_band_eV": 0.54}, "ground_state": {"method": "r²SCAN", "program": "dft", "energy_above_hull_meV_per_atom": 28, "magnetic_order": "none"}, "run_times": {"this_property": ["r²SCAN single point with band energies, 2 runs (10 atoms, 75 k-points): 5 s (bands at 1 k-point) and 7 s (bands at 69 k-points) on 4 vCPUs (AMD EPYC).", "r²SCAN single point with band energies, 4 runs (10 atoms, 75 k-points): from 13 s (bands at 248 k-points) to 24 s (bands at 320 k-points) on 16 vCPUs (Intel Xeon), summing to 73 s.", "BoltzTraP2, band interpolation and Boltzmann transport (10 atoms, 2 bands, 555 irreducible k-points): 5 s on 4 vCPUs (AMD EPYC).", "Together these used 21 vCPU-minutes."]}}